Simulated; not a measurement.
{"formula": "LaYPdAu", "space_group": "Amm2", "property": "relaxed structure and formation energy", "method": {"name": "r²SCAN", "program": "our DFT code", "known_error": "On alloys and other crystals with few anions or none in our tests, it missed measured formation enthalpies by 0.05 eV per atom and volumes by 1.5% on average. Its competing phases and elements may have used any of our builds. Put on one zero, their energies agreed within 0.13 meV per atom in nine of ten, but about one magnetic run in fifty ended in another state."}, "notes": ["A learned potential took the relaxation's first steps, and DFT finished it. No distortion of lower symmetry was looked for, except any that an order of spins or orbitals brings, so the crystal may be unstable against one.", "The values with spin–orbit coupling rest on a further run, with no atom moved. All the others leave it out. In our tests on six compounds, our DFT code and VASP differed by 0.01 eV per atom on average in the coupling's effect on the formation energy.", "The hull is built from a list of measured and predicted phases of these elements, in the same method. Most of those were relaxed by a learned potential and then loosely by DFT, which in a few left the potential's cell as it was.", "In our tests the cohesive energies of 22 transition metals missed by 0.4 eV per atom on average, and a compound carries its elements' errors in proportion.", "The states at the Fermi level are averaged over about 0.1 eV.", "Our list of phases has no other structure of this formula, so none was compared."], "structure": {"cell": {"a": 4.792, "b": 3.908, "c": 10.656}, "sites": [["La", "2a", 0, 0, 0], ["Y", "2b", 0.5, 0, 0.2748], ["Pd", "2a", 0, 0, 0.7267], ["Au", "2b", 0.5, 0, 0.5586]], "relaxed_in": "r²SCAN", "before_relaxation": {"source": "a calculated one from the Alexandria database", "space_group": "Amm2", "cell": {"a": 4.828, "b": 3.877, "c": 10.785}, "sites": [["La", "2a", 0, 0, 0], ["Y", "2b", 0.5, 0, 0.2749], ["Pd", "2a", 0, 0, 0.727], ["Au", "2b", 0.5, 0, 0.5567]]}}, "values": {"formation_energy_eV_per_atom": -0.888, "energy_above_hull_meV_per_atom": 23, "cohesive_energy_eV_per_atom": 4.78, "band_gap_eV": 0.0, "states_at_fermi_level_per_eV_per_atom": 0.64, "unenhanced_sommerfeld_coefficient_mJ_per_K2_per_mol_of_atoms": 1.51, "density_g_per_cm3": 8.84, "volume_Å3_per_atom": 24.95, "magnetic_order": "none", "formation_energy_with_spin_orbit_eV_per_atom": -0.906, "band_gap_with_spin_orbit_eV": 0.0, "states_at_fermi_level_with_spin_orbit_per_eV_per_atom": 0.64, "dimensions_of_bonding": 3, "is_polar": true, "nearest_neighbours_Å": {"La–Pd": 2.91, "Pd–Au": 2.99, "Y–Au": 3.02}, "neighbours": {"La": "3 Pd (1 at 2.91 and 2 at 3.11 Å), 4 Au at 3.15 Å, 6 Y (2 at 3.78 and 4 at 3.91 Å) and 2 La at 3.91 Å", "Y": "3 Au at 3.02 Å, 4 Pd at 3.13 Å and 2 La at 3.78 Å", "Pd": "3 La (1 at 2.91 and 2 at 3.11 Å), 2 Au at 2.99 Å and 4 Y at 3.13 Å", "Au": "2 Pd at 2.99 Å, 3 Y at 3.02 Å and 4 La at 3.15 Å"}, "shortest_distances_of_other_pairs_Å": {"Y–Y": 3.91, "Pd–Pd": 3.91, "Au–Au": 3.91}, "lowest_mixture_of_other_formulas": [{"formula": "LaAu", "space_group": "Cmcm", "share_of_atoms": 0.5, "formation_energy_eV_per_atom": -0.9, "structure_is_from": "the Materials Project"}, {"formula": "YPd", "space_group": "Cmcm", "share_of_atoms": 0.5, "formation_energy_eV_per_atom": -0.921, "structure_is_from": "the Materials Project"}], "energy_above_that_mixture_meV_per_atom": 23}, "notes_on_the_results": {"notes": ["The formation energy is relative to double hcp La, hcp Y (ferromagnetic in r²SCAN, unlike the real metal; the moments lower that metal by about 40 meV per Y atom), fcc Pd (ferromagnetic in r²SCAN, unlike the real metal; the moments lower that metal by about 10 meV per Pd atom) and fcc Au.", "No lower state came from starting with parallel spins."]}, "run_times": {"relaxation_and_ground_state": ["The learned potential PET-MAD, first guess at the structure, which DFT may not use (4 atoms): 13 s on 4 vCPUs (AMD EPYC).", "Our DFT code, r²SCAN single point, 4 runs (4 atoms): from 8 s (320 k-points, light settings) to 18 s (320 k-points, spin-polarised, light settings) on 4 vCPUs (AMD EPYC), summing to 52 s.", "Our DFT code, r²SCAN relaxation (4 atoms, 420 k-points, 5 steps): 19 s on 4 vCPUs (AMD EPYC).", "Our DFT code, r²SCAN relaxation (4 atoms, 2,058 k-points, 5 steps): 29 s on 16 vCPUs (AMD EPYC).", "Our DFT code, r²SCAN single point with band energies (4 atoms, 480 k-points, bands at 374 k-points): 23 s on 4 vCPUs (AMD EPYC).", "Our DFT code, r²SCAN single point with density of states (4 atoms, 1,620 k-points): 33 s on 4 vCPUs (AMD EPYC).", "Our DFT code, r²SCAN+SOC single point with density of states (4 atoms, 1,620 k-points): 33 s on 16 vCPUs (AMD EPYC).", "Together these used 26 vCPU-minutes."]}}